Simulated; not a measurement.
{"formula": "RbNa2NiO2", "space_group": "I4/mmm", "property": "electric field gradients and quadrupole couplings", "method": {"name": "r²SCAN", "program": "our DFT code", "known_error": "In our tests on 74 crystals, none a known magnet or with a U, 83 quadrupole couplings lay typically 10% from the measured ones, but small ones can be far off, and in four salts with nearly degenerate d orbitals Fe's Mössbauer splittings were mostly 1.6 to 3 times too large."}, "notes": ["The gradients are for atoms at rest. Vzz is the tensor's principal value of largest size. A coupling is the size of eQVzz/h, for the isotope's tabulated quadrupole moment Q (Stone, IAEA, INDC(NDS)-0833, 2021).", "The gradient at Ni is less sure than the known error says. In our repeats of gradients over 0.3 × 10²¹ V/m² that passed our other checks, our DFT code's and VASP's sizes differed by over a quarter at 17 of 48 sites of Ni and 12 of 44 of Ir, against 4% of all others.", "The gradients are those of the magnetic state, whose order, uneven filling of the orbitals or slight distortion can give a site a gradient or an asymmetry that the structure's symmetry forbids. Where it makes a site's atoms differ, the largest is given. An NQR line leaves out the hyperfine field of that order, which would split it.", "The remaining notes are on the crystal's structure and ground state.", "r²SCAN can choose the wrong magnetic order, or give one to a crystal that really has none."], "caution": "Some of these results are doubtful; see the notes after them.", "values": {"sites": {"Rb": {"Vzz_1e21_V_per_m2": -2.15, "asymmetry": 0.37, "isotope": "87Rb", "quadrupole_coupling_size_MHz": 6.94, "highest_NQR_line_MHz": 3.55}, "Na": {"Vzz_1e21_V_per_m2": 2.44, "asymmetry": 0.22, "Vzz_axis": "along c", "isotope": "23Na", "quadrupole_coupling_size_MHz": 6.14, "highest_NQR_line_MHz": 3.09}, "Ni": {"Vzz_1e21_V_per_m2": 17.8, "asymmetry": 0.89, "isotope": "61Ni", "quadrupole_coupling_size_MHz": 69.6, "highest_NQR_line_MHz": 39.2}, "O": {"Vzz_1e21_V_per_m2": -4.03, "asymmetry": 0.04, "isotope": "17O", "quadrupole_coupling_size_MHz": 2.49, "highest_NQR_line_MHz": 0.748}}}, "structure": {"cell": {"a": 4.619, "c": 9.465}, "sites": [["Rb", "2a", 0, 0, 0], ["Na", "4d", 0, 0.5, 0.25], ["Ni", "2b", 0, 0, 0.5], ["O", "4e", 0, 0, 0.3139]], "relaxed_in": "r²SCAN", "starting_structure": "a calculated one from the Materials Project"}, "ground_state": {"method": "r²SCAN", "program": "our DFT code", "energy_above_hull_meV_per_atom": 21, "magnetic_order": "antiferromagnetic", "kind_of_order_is_decided_in_this_method": false}, "notes_on_the_results": {"notes": ["Where the asymmetry is near 1, Vzz's sign and axis say little.", "The remaining notes are on the crystal's structure and ground state.", "The magnetic order is undecided, since the lowest states are too close to rank with confidence.", "The gap depends on the order: in r²SCAN and on the same k-points, another state, with a net moment of 1.0 μB per formula unit, has a gap that is 0.10 eV narrower.", "In its magnetic order, a distortion strains the crystal by up to 0.3% and shifts atoms by up to 0.03 Å, which is averaged out in the structure that is given.", "Without a U, the gap in r²SCAN of a compound with moments on an open d shell can be several times too narrow."]}, "run_times": {"this_property": ["Our DFT code, r²SCAN single point with electric field gradients (12 atoms, 192 k-points, spin-polarised): 21 s on 16 vCPUs (AMD EPYC)."]}}